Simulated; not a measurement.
{"formula": "SrMnO3", "space_group": "Pm-3m", "property": "effective masses", "method": {"name": "r²SCAN+U without spin–orbit coupling or phonons, as the bare bands' conductivity masses, averaged over each edge's carriers at 300 K", "program": "The DFT code and BoltzTraP2 26.3.1", "known_error": "We have no test on magnets, whose masses depend strongly on the functional and the U."}, "notes": ["The distance to the next band is the least at one k-point, among the states within 0.1 eV of the edge.", "The moments are held in their order, which a real crystal may have lost at 300 K. Another order, even of nearly the same energy, can halve or double a heavy mass.", "These masses can depend strongly on the U, and with the same U two codes differed by a quarter in one of our tests. Real carriers in such a crystal may hop as small polarons, which are left out.", "The remaining notes are on the crystal's structure and ground state.", "In our tests on oxides, the gap in r²SCAN with a U missed measured ones by 0.5 eV on average, and was about as often too wide as too narrow.", "r²SCAN+U can choose the wrong magnetic order, or give one to a crystal that really has none."], "caution": "Some of these results are doubtful; see the notes after them.", "values": {"electron_mass_mₑ": 0.39, "electron_density_of_states_mass_mₑ": 3.5, "effective_density_of_conduction_states_at_300_K_per_cm3": 1.6e+20, "distance_to_the_next_conduction_band_of_its_spin_eV": 0.0, "hole_mass_mₑ": 1.8, "hole_density_of_states_mass_mₑ": 5.1, "effective_density_of_valence_states_at_300_K_per_cm3": 2.9e+20, "distance_to_the_next_valence_band_of_its_spin_eV": 0.0}, "structure": {"cell": {"a": 3.798}, "sites": [["Sr", "1a", 0, 0, 0], ["Mn", "1b", 0.5, 0.5, 0.5], ["O", "3c", 0, 0.5, 0.5]], "relaxed_in": "r²SCAN+U (U = 1.7 eV on Mn)", "starting_structure": "a calculated one from the Open Quantum Materials Database"}, "ground_state": {"method": "r²SCAN+U", "program": "dft", "energy_above_hull_meV_per_atom": 40, "magnetic_order": "antiferromagnetic"}, "notes_on_the_results": {"notes": ["Two bands of one spin meet at the conduction bottom, to within 5 meV.", "Three bands of one spin meet at the valence top, to within 5 meV.", "The gap of these bands, 0.83 eV, is well under HSE06's, 1.91, but HSE06 can overstate the gaps of such compounds, so either may be the nearer.", "The magnetic cell is twice as large as the crystal's primitive cell. That folds the bands, so the next band can be the same one, brought from another wavevector.", "The remaining notes are on the crystal's structure and ground state.", "The crystal's relaxation began in space group R-3c with 10 atoms in the primitive cell, and ended within 0.03 Å of the higher symmetry of space group Pm-3m.", "The crystal lies 40 meV per atom above another structure of this formula, one from the Materials Project in space group C222_1."]}, "run_times": {"this_property": ["r²SCAN+U single point with band energies, 5 runs (10 atoms, 7×7×7 k-mesh, spin-polarised): from 14 s (bands at 90 k-points) to 39 s (bands at 320 k-points) on 16 vCPUs (Intel Xeon), summing to 1.8 min.", "r²SCAN+U single point with band energies (10 atoms, 7×7×7 k-mesh, bands at 1 k-point, spin-polarised): 21 s on 4 vCPUs (Intel Xeon).", "BoltzTraP2, band interpolation and Boltzmann transport (10 atoms, 16 bands, 616 irreducible k-points): 13 s on 4 vCPUs (AMD EPYC).", "Together these used 31 vCPU-minutes."]}}